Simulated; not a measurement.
{"material": "amorphous Si₅₃Al₂₆Ca₂₁ oxynitride with 33% N", "family": "silicate glasses and oxynitrides", "design": {"base": "Si", "second": "Al", "second_percent": 26, "third": "Ca", "third_percent": 21, "fourth": null, "fourth_percent": 0, "nitrogen": 33}, "nominal_atomic_percent": {"Al": 10.72, "Ca": 8.66, "N": 19.39, "O": 39.37, "Si": 21.86}, "method": "One cell of this glass, which learned potentials quenched from the melt and DFT then relaxed. One cell's values scatter about the glass's. Springs kept the hot anions from pairing. So fast a quench leaves more disorder than a real glass has, and the composition may really crystallise or unmix. VASP then calculated the cells in r²SCAN+rVV10 at one k-point, without spin. A cell counts as relaxed if no force is over 0.15 eV/Å. A learned potential proposes how the ions follow a strain or a field, and directions in which it slides are pinned. That can leave one cell's modulus a fifth too high. The moduli are Voigt's averages, an upper bound. Neighbours are counted within 1.32 times the cation's usual distance to its three nearest anions, and their means are over the cations. The mean bond length averages each kind of bond's median. The formation energy is from the elements' crystals and molecules, whose runs had their own cutoff and k-meshes, with no correction. The electrons' responses are plain r²SCAN's. The spectrum is of independent electrons on a finer mesh, with the empty bands raised by HSE06's shift. Tauc's line is fitted where α is 30,000 to 200,000 per cm, and no gap is given where it ends well below the cells' lowest transitions. The index is at 633 nm, from ε∞ in a finite field, with that spectrum's dispersion.", "check_against_measurements": {"summary": "Against measurements on dense films and bulk glasses of oxides and oxynitrides, this method's mean error, and its root-mean-square error in a change, were: density 1% low and 5% (45 cases); Young's modulus 18% low and 21% (29 cases); index 1% high and 3% (34 cases); dielectric constant κ 3% low and 37% (76 cases); Tauc gap 13% low and 23% (31 cases, and 1 with no value). Over amorphous materials of all sorts, they were 1% high and 2% for 50 bond lengths, and 1% high and 13% for 53 coordination numbers. No formation energy or thermal conductivity was compared.", "properties": {"density": {"bar": "met", "least_change_taken_as_resolved": "12%"}, "Young's modulus": {"bar": "missed, with an error in a change of 21% (23% among films), against a bar of 11% and 64% for predicting no change", "least_change_taken_as_resolved": "26%"}, "refractive index": {"bar": "missed, with an error in a change of 4.1% among films, against a bar of 3.5% and 19% for predicting no change", "least_change_taken_as_resolved": "7%"}, "dielectric constant κ": {"bar": "missed, with an error in a change of 37% (45% among films), against a bar of 15% and 90% for predicting no change", "least_change_taken_as_resolved": "57%"}, "Tauc gap": {"bar": "missed, with an error in a change of 23%, against a bar of 9% and 39% for predicting no change", "least_change_taken_as_resolved": "26%"}, "mean bond length": {"bar": "missed, with an error in a change of 2.7% among films, against a bar of 2% and 22% for predicting no change", "least_change_taken_as_resolved": "4%"}, "mean coordination number": {"bar": "missed, with an error in a change of 13% (15% among films), against a bar of 10% and 69% for predicting no change", "least_change_taken_as_resolved": "17%"}}}, "atoms_in_the_cell": {"Al": 11, "Ca": 8, "N": 19, "O": 40, "Si": 22}, "density_g_per_cm3": 2.833, "youngs_modulus_gpa": 125.814, "mean_coordination": 4.463, "mean_bond_length_angstrom": 1.92, "formation_energy_ev_per_atom": -2.506, "static_dielectric_constant": 8.013, "refractive_index": 1.737, "tauc_gap_ev": 5.385, "bulk_modulus_gpa": 84.447, "shear_modulus_gpa": 50.258, "electronic_dielectric_constant": 2.957, "hse06_gap_between_levels_at_gamma_ev": 4.796, "failures": [], "structure_from_the_learned_potential": {"cubic_cell_side_angstrom": 10.794, "positions_angstrom": {"Al": [[1.823, 7.772, 5.955], [9.148, 9.655, 9.582], [3.052, 2.144, 9.996], [0.35, 6.14, 7.882], [0.153, 4.662, 3.036], [7.41, 0.423, 10.715], [10.515, 6.071, 0.688], [2.735, 8.725, 3.112], [1.742, 0.136, 5.129], [7.381, 0.561, 3.179], [8.042, 2.706, 2.04]], "Ca": [[10.146, 9.325, 3.979], [0.94, 2.222, 7.541], [7.68, 5.629, 1.3], [5.563, 7.76, 3.67], [2.697, 2.984, 2.294], [1.71, 9.49, 8.474], [9.133, 4.391, 6.345], [5.004, 7.7, 0.353]], "N": [[0.246, 4.56, 10.532], [4.2, 0.517, 1.899], [2.992, 5.205, 0.309], [0.213, 7.634, 6.837], [1.998, 1.162, 0.373], [8.798, 8.318, 8.386], [3.584, 9.64, 10.448], [3.234, 1.179, 4.543], [4.384, 2.814, 0.423], [6.319, 5.079, 7.122], [1.12, 7.209, 0.846], [10.085, 0.808, 1.522], [4.541, 3.576, 3.871], [1.751, 9.674, 1.871], [3.57, 7.318, 2.322], [0.121, 9.863, 10.326], [6.904, 1.389, 1.46], [5.703, 7.73, 6.121], [7.925, 9.55, 0.138]], "O": [[4.587, 2.862, 6.516], [3.123, 8.364, 7.022], [7.1, 3.952, 2.777], [0.002, 4.811, 4.753], [10.641, 1.913, 9.915], [5.533, 5.46, 0.923], [1.708, 6.161, 8.934], [1.416, 0.185, 6.815], [9.875, 8.578, 1.803], [8.728, 1.786, 3.459], [9.162, 6.835, 10.684], [2.277, 3.452, 9.154], [0.295, 0.616, 4.168], [9.789, 5.607, 2.215], [2.24, 6.136, 5.489], [6.404, 5.734, 4.483], [3.586, 0.997, 8.781], [8.313, 6.718, 6.133], [5.661, 0.584, 10.261], [0.636, 4.573, 7.074], [5.114, 9.626, 8.173], [8.925, 3.482, 0.832], [8.709, 3.337, 9.193], [4.151, 9.528, 3.827], [5.93, 0.672, 4.071], [6.871, 2.351, 7.735], [4.845, 7.059, 8.611], [8.354, 0.647, 9.167], [2.237, 3.417, 5.467], [9.028, 9.269, 5.761], [8.011, 9.784, 2.986], [7.095, 6.257, 9.451], [1.765, 5.172, 2.594], [1.707, 9.012, 4.627], [7.095, 7.704, 1.888], [6.916, 3.378, 5.313], [5.036, 4.522, 9.341], [9.484, 5.751, 8.326], [0.356, 2.921, 2.883], [9.478, 2.16, 7.058]], "Si": [[4.556, 4.504, 0.131], [3.731, 2.758, 5.104], [1.809, 4.854, 9.884], [2.878, 10.566, 0.928], [10.378, 1.496, 2.993], [8.408, 2.046, 8.226], [0.322, 0.732, 0.227], [2.434, 6.317, 1.589], [8.613, 6.824, 9.169], [4.72, 8.208, 7.373], [0.545, 8.813, 0.958], [4.466, 10.55, 9.341], [9.31, 8.074, 6.739], [5.261, 1.463, 0.943], [6.103, 3.373, 6.745], [1.379, 4.802, 5.629], [6.679, 6.402, 6.003], [5.799, 5.725, 8.609], [9.893, 3.346, 10.336], [8.215, 8.865, 1.624], [4.418, 0.321, 3.64], [6.108, 4.123, 4.041]]}}, "structure_relaxed_by_dft": {"cubic_cell_side_angstrom": 10.787, "positions_angstrom": {"Al": [[1.821, 7.767, 5.958], [9.134, 9.651, 9.576], [3.051, 2.145, 9.985], [0.345, 6.139, 7.884], [0.155, 4.656, 3.052], [7.397, 0.427, 10.706], [10.501, 6.064, 0.698], [2.727, 8.703, 3.118], [1.742, 0.124, 5.133], [7.381, 0.575, 3.206], [8.063, 2.706, 2.025]], "Ca": [[10.137, 9.314, 3.981], [0.938, 2.216, 7.535], [7.668, 5.633, 1.313], [5.553, 7.755, 3.667], [2.699, 2.987, 2.301], [1.713, 9.49, 8.475], [9.122, 4.382, 6.368], [5.013, 7.691, 0.344]], "N": [[0.253, 4.564, 10.521], [4.201, 0.517, 1.907], [2.993, 5.211, 0.309], [0.204, 7.626, 6.824], [2.0, 1.156, 0.37], [8.783, 8.318, 8.379], [3.591, 9.633, 10.448], [3.226, 1.17, 4.55], [4.385, 2.814, 0.428], [6.312, 5.075, 7.113], [1.116, 7.203, 0.862], [10.079, 0.843, 1.515], [4.54, 3.56, 3.861], [1.753, 9.667, 1.877], [3.575, 7.301, 2.332], [0.116, 9.86, 10.329], [6.906, 1.386, 1.47], [5.69, 7.718, 6.11], [7.905, 9.544, 0.134]], "O": [[4.579, 2.854, 6.513], [3.118, 8.366, 7.02], [7.104, 3.94, 2.767], [10.786, 4.816, 4.766], [10.647, 1.916, 9.891], [5.531, 5.461, 0.934], [1.715, 6.167, 8.922], [1.41, 0.176, 6.819], [9.867, 8.578, 1.803], [8.734, 1.795, 3.462], [9.152, 6.828, 10.686], [2.285, 3.456, 9.146], [0.304, 0.601, 4.16], [9.781, 5.59, 2.222], [2.248, 6.13, 5.503], [6.397, 5.727, 4.471], [3.579, 0.991, 8.775], [8.309, 6.717, 6.12], [5.652, 0.587, 10.26], [0.633, 4.563, 7.086], [5.115, 9.617, 8.166], [8.888, 3.492, 0.776], [8.743, 3.342, 9.119], [4.141, 9.517, 3.824], [5.922, 0.681, 4.079], [6.867, 2.345, 7.725], [4.832, 7.054, 8.6], [8.352, 0.65, 9.162], [2.231, 3.408, 5.462], [9.023, 9.276, 5.76], [8.015, 9.792, 2.986], [7.081, 6.265, 9.451], [1.761, 5.166, 2.593], [1.702, 9.001, 4.629], [7.085, 7.71, 1.892], [6.912, 3.372, 5.303], [5.03, 4.523, 9.342], [9.47, 5.756, 8.318], [0.368, 2.92, 2.9], [9.477, 2.121, 7.013]], "Si": [[4.553, 4.503, 0.138], [3.728, 2.747, 5.098], [1.817, 4.859, 9.875], [2.881, 10.555, 0.935], [10.377, 1.495, 2.998], [8.41, 2.025, 8.19], [0.323, 0.74, 0.22], [2.435, 6.313, 1.592], [8.602, 6.829, 9.168], [4.717, 8.205, 7.364], [0.549, 8.81, 0.96], [4.47, 10.542, 9.333], [9.296, 8.073, 6.734], [5.263, 1.469, 0.96], [6.097, 3.369, 6.736], [1.382, 4.794, 5.64], [6.675, 6.397, 5.992], [5.792, 5.72, 8.6], [9.894, 3.355, 10.298], [8.208, 8.873, 1.623], [4.413, 0.318, 3.647], [6.106, 4.116, 4.027]]}}, "run_times": ["melt and quench on the learned potential PET-MAD-S 1.6 (with VASP's single points, to correct its pressure), 6 runs (97 to 102 atoms): 8,296 to 8,827 s each on 4 vCPUs (AMD EPYC).", "r²SCAN+rVV10 relaxation in VASP, 6 runs (97 to 102 atoms): 354 to 561 s each on 16 vCPUs (AMD EPYC).", "r²SCAN response to a field in VASP, 4 runs (97 to 102 atoms): 661 to 1,812 s each on 16 vCPUs (AMD EPYC, Intel Xeon).", "r²SCAN+rVV10 force constants in VASP, 4 runs (97 to 102 atoms): 520 to 648 s each on 16 vCPUs (AMD EPYC).", "r²SCAN+rVV10 elastic constants in VASP, 6 runs (97 to 102 atoms): 849 to 1,576 s each on 16 vCPUs (AMD EPYC, Intel Xeon).", "HSE06 levels in VASP, 4 runs (97 to 102 atoms): 102 to 182 s each on 16 vCPUs (AMD EPYC).", "r²SCAN optical spectrum in VASP, 4 runs (97 to 102 atoms): 515 to 873 s each on 16 vCPUs (AMD EPYC, Intel Xeon)."]}